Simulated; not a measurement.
{"formula": "ScHfN", "space_group": "P3m1", "property": "band gap", "method": {"name": "HSE06, without phonons or spin–orbit coupling", "program": "dft", "known_error": "In our tests HSE06 left no gap in two magnets that are measured to have one of about 1 eV or more."}, "notes": ["The calculation keeps the crystal's symmetry, so it could miss a gap that needs orbitals or charges to order, or atoms to pair.", "The remaining notes are on the crystal's structure and ground state.", "r²SCAN can give a metal moments that are too large, or that the real one lacks, and can choose the wrong order."], "caution": "The crystal's structure or ground state is in some doubt; see the notes after the results.", "structure": {"cell": {"a": 3.215, "c": 5.27}, "sites": [["Sc", "1a", 0, 0, 0], ["Hf", "1b", "1/3", "2/3", 0.471], ["N", "1c", "2/3", "1/3", 0.235]], "relaxed_in": "r²SCAN", "starting_structure": "a calculated one from the Alexandria database"}, "values": {"band_gap_eV": 0.0}, "ground_state": {"method": "r²SCAN", "program": "dft", "energy_above_hull_meV_per_atom": 109, "band_gap_eV": 0.0, "band_gap_with_spin_orbit_eV": 0.0, "magnetic_order": "ferromagnetic", "kind_of_order_is_decided_in_this_method": false}, "notes_on_the_results": {"notes": ["Neither spin has a gap at the Fermi level in HSE06.", "The remaining notes are on the crystal's structure and ground state.", "The magnetic order is undecided, since a rougher run with opposed spins, which are slight within the atomic spheres, ended near or below parallel spins and wasn't followed up."]}, "run_times": {"this_property": ["HSE06 single point with band energies (3 atoms, 375 k-points, bands at 7 k-points, spin-polarised): 73 s on 16 vCPUs (Intel Xeon 6975P-C)."]}}